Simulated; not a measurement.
{"material": "amorphous B₅₉Mg₂₄Ge₁₇ oxide", "family": "silicate glasses and oxynitrides", "design": {"base": "B", "second": "Ge", "second_percent": 17, "third": "Mg", "third_percent": 24, "fourth": null, "fourth_percent": 0, "nitrogen": 0}, "nominal_atomic_percent": {"B": 23.94, "Ge": 6.9, "Mg": 9.74, "O": 59.43}, "method": "One cell of this glass, which learned potentials quenched from the melt and DFT then relaxed. One cell's values scatter about the glass's. Springs kept the hot anions from pairing. So fast a quench leaves more disorder than a real glass has, and the composition may really crystallise or unmix. VASP then calculated the cells in r²SCAN+rVV10 at one k-point, without spin. A cell counts as relaxed if no force is over 0.15 eV/Å. A learned potential proposes how the ions follow a strain or a field, and directions in which it slides are pinned. That can leave one cell's modulus a fifth too high. The moduli are Voigt's averages, an upper bound. Neighbours are counted within 1.32 times the cation's usual distance to its three nearest anions, and their means are over the cations. The mean bond length averages each kind of bond's median. The formation energy is from the elements' crystals and molecules, whose runs had their own cutoff and k-meshes, with no correction. The electrons' responses are plain r²SCAN's. The spectrum is of independent electrons on a finer mesh, with the empty bands raised by HSE06's shift. Tauc's line is fitted where α is 30,000 to 200,000 per cm, and no gap is given where it ends well below the cells' lowest transitions. The index is at 633 nm, from ε∞ in a finite field, with that spectrum's dispersion.", "check_against_measurements": {"summary": "Against measurements on dense films and bulk glasses of oxides and oxynitrides, this method's mean error, and its root-mean-square error in a change, were: density 1% low and 5% (45 cases); Young's modulus 18% low and 21% (29 cases); index 1% high and 3% (34 cases); dielectric constant κ 3% low and 37% (76 cases); Tauc gap 13% low and 23% (31 cases, and 1 with no value). Over amorphous materials of all sorts, they were 1% high and 2% for 50 bond lengths, and 1% high and 13% for 53 coordination numbers. No formation energy or thermal conductivity was compared.", "properties": {"density": {"bar": "met", "least_change_taken_as_resolved": "12%"}, "Young's modulus": {"bar": "missed, with an error in a change of 21% (23% among films), against a bar of 11% and 64% for predicting no change", "least_change_taken_as_resolved": "26%"}, "refractive index": {"bar": "missed, with an error in a change of 4.1% among films, against a bar of 3.5% and 19% for predicting no change", "least_change_taken_as_resolved": "7%"}, "dielectric constant κ": {"bar": "missed, with an error in a change of 37% (45% among films), against a bar of 15% and 90% for predicting no change", "least_change_taken_as_resolved": "57%"}, "Tauc gap": {"bar": "missed, with an error in a change of 23%, against a bar of 9% and 39% for predicting no change", "least_change_taken_as_resolved": "26%"}, "mean bond length": {"bar": "missed, with an error in a change of 2.7% among films, against a bar of 2% and 22% for predicting no change", "least_change_taken_as_resolved": "4%"}, "mean coordination number": {"bar": "missed, with an error in a change of 13% (15% among films), against a bar of 10% and 69% for predicting no change", "least_change_taken_as_resolved": "17%"}}}, "atoms_in_the_cell": {"B": 24, "Ge": 7, "Mg": 9, "O": 59}, "density_g_per_cm3": 2.492, "youngs_modulus_gpa": 48.062, "mean_coordination": 3.775, "mean_bond_length_angstrom": 1.662, "formation_energy_ev_per_atom": -2.429, "static_dielectric_constant": 5.275, "refractive_index": 1.529, "tauc_gap_ev": 5.476, "bulk_modulus_gpa": 34.927, "shear_modulus_gpa": 18.912, "electronic_dielectric_constant": 2.304, "hse06_gap_between_levels_at_gamma_ev": 4.846, "failures": [], "structure_from_the_learned_potential": {"cubic_cell_side_angstrom": 10.882, "positions_angstrom": {"B": [[0.115, 0.577, 3.924], [3.721, 1.441, 6.043], [1.233, 1.416, 5.864], [0.068, 3.084, 1.473], [4.834, 2.461, 8.068], [1.029, 7.588, 7.048], [6.261, 8.115, 8.437], [6.995, 10.299, 4.996], [1.612, 1.959, 0.015], [0.922, 3.924, 3.748], [10.07, 2.56, 5.227], [6.295, 3.512, 3.332], [4.446, 9.664, 7.863], [4.955, 1.587, 3.897], [2.86, 6.484, 8.272], [2.358, 4.276, 10.738], [4.258, 4.637, 7.229], [9.711, 8.087, 7.787], [1.33, 10.497, 2.129], [9.53, 5.066, 1.267], [0.903, 8.333, 0.979], [6.607, 4.301, 8.275], [5.442, 8.438, 6.052], [0.29, 6.992, 4.874]], "Ge": [[3.958, 10.825, 1.981], [3.22, 6.758, 0.1], [5.853, 5.958, 6.022], [7.319, 9.061, 2.603], [9.978, 7.395, 2.722], [3.585, 0.518, 9.741], [4.581, 7.728, 2.733]], "Mg": [[8.269, 6.351, 9.579], [0.222, 6.269, 9.902], [8.786, 4.707, 4.429], [8.298, 7.698, 5.509], [3.43, 4.588, 2.66], [6.972, 2.128, 6.422], [3.042, 5.993, 5.144], [7.996, 1.689, 3.949], [5.824, 8.955, 10.722]], "O": [[6.772, 7.584, 9.537], [4.813, 1.6, 6.845], [4.349, 10.519, 0.27], [1.495, 4.837, 9.927], [1.365, 7.039, 5.803], [4.61, 4.668, 5.75], [2.561, 2.95, 0.126], [8.723, 2.878, 5.566], [5.599, 5.217, 7.748], [7.207, 10.535, 3.606], [3.905, 3.524, 7.938], [10.458, 8.169, 1.215], [6.55, 9.022, 5.288], [3.704, 6.743, 9.323], [4.473, 9.348, 6.558], [8.756, 8.398, 3.469], [2.053, 4.514, 4.17], [1.634, 9.402, 1.344], [0.029, 8.466, 7.102], [5.509, 9.301, 8.708], [4.448, 7.715, 0.868], [7.349, 0.406, 5.771], [3.461, 6.53, 3.175], [7.625, 3.591, 3.179], [0.158, 2.164, 6.202], [3.932, 1.203, 4.689], [2.442, 1.518, 6.51], [1.149, 0.524, 4.801], [7.705, 4.741, 8.783], [1.008, 3.448, 2.418], [6.305, 7.626, 2.885], [9.769, 3.715, 1.326], [3.216, 5.695, 7.252], [4.835, 7.309, 5.319], [9.953, 1.422, 4.109], [10.625, 3.765, 4.446], [1.533, 7.329, 0.249], [9.413, 5.737, 2.514], [5.243, 4.117, 2.849], [4.712, 1.717, 9.304], [3.209, 5.095, 0.688], [6.022, 2.359, 4.327], [6.092, 7.636, 7.16], [2.33, 0.544, 2.203], [7.411, 5.888, 5.35], [0.618, 7.432, 3.604], [4.197, 9.426, 2.995], [3.368, 10.245, 8.444], [6.282, 2.965, 8.041], [1.933, 0.817, 10.23], [8.567, 8.449, 7.247], [9.506, 5.75, 0.128], [9.848, 7.258, 8.865], [7.25, 9.485, 0.979], [1.686, 7.202, 8.198], [4.988, 1.209, 2.573], [9.939, 6.558, 5.129], [0.166, 10.648, 2.796], [0.384, 2.085, 0.581]]}}, "structure_relaxed_by_dft": {"cubic_cell_side_angstrom": 10.875, "positions_angstrom": {"B": [[0.118, 0.575, 3.935], [3.729, 1.428, 6.057], [1.243, 1.42, 5.879], [0.053, 3.07, 1.473], [4.838, 2.453, 8.077], [1.025, 7.583, 7.041], [6.258, 8.114, 8.413], [7.008, 10.299, 4.993], [1.596, 1.937, 0.017], [0.914, 3.935, 3.743], [10.063, 2.572, 5.235], [6.304, 3.523, 3.342], [4.449, 9.675, 7.841], [4.961, 1.591, 3.907], [2.855, 6.482, 8.279], [2.368, 4.273, 10.722], [4.246, 4.633, 7.228], [9.692, 8.088, 7.764], [1.341, 10.485, 2.144], [9.513, 5.058, 1.261], [0.905, 8.33, 0.982], [6.611, 4.306, 8.272], [5.427, 8.449, 6.017], [0.291, 6.971, 4.87]], "Ge": [[3.969, 10.812, 1.991], [3.218, 6.747, 0.117], [5.837, 5.97, 6.024], [7.308, 9.06, 2.596], [9.972, 7.391, 2.707], [3.581, 0.507, 9.743], [4.583, 7.714, 2.75]], "Mg": [[8.266, 6.361, 9.574], [0.225, 6.273, 9.874], [8.785, 4.716, 4.443], [8.286, 7.679, 5.479], [3.434, 4.584, 2.665], [6.98, 2.129, 6.428], [3.033, 5.984, 5.139], [7.997, 1.684, 3.954], [5.814, 8.953, 10.696]], "O": [[6.756, 7.574, 9.517], [4.828, 1.579, 6.858], [4.36, 10.507, 0.273], [1.537, 4.876, 9.9], [1.363, 7.013, 5.802], [4.596, 4.677, 5.74], [2.536, 2.941, 0.101], [8.713, 2.878, 5.576], [5.592, 5.211, 7.745], [7.233, 10.538, 3.604], [3.902, 3.514, 7.934], [10.446, 8.179, 1.212], [6.551, 9.016, 5.266], [3.703, 6.747, 9.326], [4.467, 9.364, 6.531], [8.743, 8.377, 3.468], [2.05, 4.515, 4.169], [1.647, 9.388, 1.359], [0.019, 8.459, 7.069], [5.524, 9.317, 8.678], [4.448, 7.716, 0.878], [7.352, 0.409, 5.776], [3.443, 6.517, 3.166], [7.635, 3.596, 3.189], [0.172, 2.184, 6.202], [3.936, 1.206, 4.7], [2.452, 1.515, 6.534], [1.157, 0.526, 4.814], [7.717, 4.758, 8.754], [0.991, 3.46, 2.412], [6.315, 7.604, 2.875], [9.75, 3.707, 1.311], [3.209, 5.692, 7.254], [4.821, 7.319, 5.279], [9.948, 1.426, 4.112], [10.607, 3.773, 4.441], [1.525, 7.314, 0.262], [9.4, 5.729, 2.51], [5.244, 4.122, 2.865], [4.707, 1.717, 9.317], [3.215, 5.079, 0.701], [6.032, 2.362, 4.341], [6.065, 7.628, 7.135], [2.337, 0.546, 2.215], [7.396, 5.881, 5.344], [0.618, 7.41, 3.596], [4.222, 9.423, 3.021], [3.365, 10.234, 8.438], [6.28, 2.968, 8.047], [1.927, 0.788, 10.237], [8.546, 8.445, 7.212], [9.506, 5.749, 0.122], [9.835, 7.263, 8.846], [7.229, 9.483, 0.973], [1.678, 7.206, 8.196], [5.0, 1.211, 2.582], [9.927, 6.544, 5.123], [0.172, 10.631, 2.813], [0.375, 2.054, 0.603]]}}, "run_times": ["melt and quench on the learned potential PET-MAD-S 1.6 (with VASP's single points, to correct its pressure), 6 runs (99 to 101 atoms): 6,198 to 7,380 s each on 4 vCPUs (AMD EPYC).", "r²SCAN+rVV10 relaxation in VASP, 6 runs (99 to 101 atoms): 371 to 1,265 s each on 16 vCPUs (AMD EPYC, Intel Xeon).", "r²SCAN response to a field in VASP, 4 runs (99 to 101 atoms): 863 to 1,599 s each on 16 vCPUs (AMD EPYC, Intel Xeon).", "r²SCAN+rVV10 force constants in VASP, 4 runs (99 to 101 atoms): 866 to 1,182 s each on 16 vCPUs (AMD EPYC).", "r²SCAN+rVV10 elastic constants in VASP, 5 runs (99 to 101 atoms): 1,508 to 2,894 s each on 16 vCPUs (AMD EPYC, Intel Xeon).", "HSE06 levels in VASP, 4 runs (99 to 101 atoms): 130 to 218 s each on 16 vCPUs (AMD EPYC, Intel Xeon).", "r²SCAN optical spectrum in VASP, 4 runs (99 to 101 atoms): 595 to 674 s each on 16 vCPUs (AMD EPYC).", "r²SCAN response to a field in VASP (again, by damped steps, as the Born charges had missed their sum rule), 2 runs (99 to 101 atoms): 1,127 to 1,203 s each on 16 vCPUs (Intel Xeon).", "r²SCAN+rVV10 elastic constants in VASP, with no result: 2,852 s on 16 vCPUs (AMD EPYC)."]}